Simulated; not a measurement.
{"formula": "Bi2MnTe4", "space_group": "R-3m", "property": "relaxed structure and ground state", "method": {"name": "LAK", "program": "VASP 6.6.1", "in_general": "The crystal is relaxed with density functional theory in VASP, a plane-wave PAW code, using LAK, a meta-GGA functional, with spin. DFT starts from a learned potential's guess (PET-MAD or PET-OMat) where that lies near the starting structure, and from the starting structure too where the guess goes far. A few collinear magnetic orders are tried wherever a moment survives, and the relaxation keeps the starting symmetry unless such an order lowers it. All this is at 0 K, for perfectly ordered crystals, without zero-point energy, spin–orbit coupling, a Hubbard U or long-range dispersion forces. VASP gives the energies, forces and stresses, and our own optimiser moves the atoms and the cell, with the stress corrected for the finite cutoff.", "caveats": ["Spin–orbit coupling, which is left out, may narrow or close this gap. In our tests on 266 insulators with bismuth, pooled over methods from PBE and r²SCAN to hybrids and G₀W₀, it took 0.45 eV off the gap in the median, and up to 1.7."]}, "values": {"volume_Å3_per_atom": 35.35, "density_g_per_cm3": 6.6, "formation_energy_eV_per_atom": -0.261, "band_gap_eV": 1.04, "least_direct_gap_eV": 1.18, "magnetic_order": "ferromagnetic", "net_spin_moment_μB_per_formula_unit": 5.0, "largest_atomic_spin_moment_μB": 4.53}, "structure": {"cell": {"a": 4.443, "c": 43.426}, "sites": [["Bi", "6c", 0, 0, 0.4209], ["Mn", "3a", 0, 0, 0], ["Te", "6c", 0, 0, 0.1274], ["Te", "6c", 0, 0, 0.297]], "relaxed_in": "LAK", "starting_structure": "a measured one from the Crystallography Open Database", "before_relaxation": {"space_group": "R-3m", "cell": {"a": 4.334, "c": 40.91}, "sites": [["Bi", "6c", 0, 0, 0.4249], ["Mn", "3a", 0, 0, 0], ["Te", "6c", 0, 0, 0.1333], ["Te", "6c", 0, 0, 0.2944]]}}, "measured": ["Measured at an unlisted temperature: a = 4.334 Å and c = 40.910 Å (Lee et al., CrystEngComm, 2013; COD 7210230). The relaxed volume is 11.6% larger. In the measured cell, the relaxed fractional coordinates put every atom within 0.25 Å of its measured place."], "notes_on_the_results": {"notes": ["Relaxed Bi₂MnTe₄: space group R-3m, 7 atoms in the primitive cell, 35.35 Å³ per atom, 6.60 g/cm³", "Neighbours: Bi has 6 Te (3 at 3.09 and 3 at 3.40 Å) [BiTe₆ octahedron, angles 82 to 93°]. Mn has 6 Te at 3.01 Å [MnTe₆ octahedron, angles 85 to 95°]. Te1 has 3 Bi at 3.09 Å. Te2 has 3 Mn at 3.01 Å and 3 Bi at 3.40 Å.", "The strongest bonds, judged by their lengths, form layers, and the shortest contact between those is Te–Te at 4.27 Å.", "DFT ends in this structure both from the starting structure and from a learned potential's guess.", "Formation energy: −0.261 eV per atom, from rhombohedral Bi (space group R-3m), antiferromagnetic δ-Mn (space group Im-3m, not its usual form) and trigonal Te (space group P3_121).", "Magnetism: undecided, since the lowest states are too close to rank with confidence. One has opposed spins and no net moment, and the results here are for another, which is ferromagnetic, with a net moment of 5.00 μB per formula unit (μ₀M = 0.236 T). The moments within atomic spheres, whose radii are about 0.4 of each atom's shortest bond and so grow with it, are Bi 0.03, Mn 4.53, Te1 0.06 μB.", "No state is clearly lower than this one, of those found from four collinear starts. On the structure relaxed from parallel spins, rougher runs with fewer k-points give the states these energies in meV per Mn, by the share of Mn–Mn pairs that are opposed: none at 4.44 Å and all at 14.69 Å, −1.0; 2/3 at 4.44 Å and 1/3 at 14.69 Å, −0.4; parallel, 0; 2/3 at 4.44 Å and 2/3 at 14.69 Å, +0.3. With each relaxed and with the full k-points, the best other state lies 1.7 meV per Mn lower. That is within these runs' error, and here parallel spins are shown. The gap depends on the order: in LAK and on the same k-points, the other state, with opposed spins and no net moment, has a gap that is 0.08 eV wider.", "Band gap (LAK): 1.04 eV, indirect, from a point near k = (0.1, 0.15, 0.97) to Γ. Both edges belong to the majority spin. The least direct gap within one spin is 1.18 eV, at Γ. Spin–orbit coupling, which is left out, may narrow or close this gap. In our tests on 266 insulators with bismuth, pooled over methods from PBE and r²SCAN to hybrids and G₀W₀, it took 0.45 eV off the gap in the median, and up to 1.7. Here k is in the reciprocal axes of the conventional cell."]}, "run_times": {"this_calculation": ["VASP, LAK single point, 7 runs (spin-polarised, light settings): from 2.0 min (7 atoms, 25 k-points) to 7.9 min (14 atoms, 16 k-points) on 4 vCPUs, summing to 29 min.", "The learned potential PET-OMat, finite-difference Hessian to precondition DFT's relaxation, 5 runs: from 11 s (7 atoms) to 13 s (14 atoms) on 4 vCPUs (AMD EPYC), summing to 59 s.", "VASP, LAK relaxation, 5 runs (spin-polarised): from 5.2 min (7 atoms, 100 k-points, 3 steps) to 13 min (14 atoms, 49 k-points, 3 steps) on 16 vCPUs, summing to 41 min.", "VASP, LAK single point with band energies (7 atoms, 98 k-points, bands at 176 k-points, spin-polarised): 17 min on 16 vCPUs (AMD EPYC).", "Together these used 17 vCPU-hours."]}}